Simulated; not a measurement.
{"material": "amorphous SiO₂/largely crystalline HfO₂ with an oxide layer of 75% Sc and 25% Y", "family": "dipole layers between amorphous silica and largely crystalline hafnia", "design": {"dopant": "Y", "codopant": "Sc", "share": 75}, "added_cations_1e14_per_cm2": {"Sc": 5.44, "Y": 1.81}, "method": "Learned potentials made this structure. NEP89 quenched the two films, and PET-MAD relaxed them, and then, with every mass set to 25 u, melted the middle of the stack at 5000 K, held it at 3200 K for 4.5 ps, cooled it to 1400 K in 9 ps and then to 100 K, and relaxed it. r²SCAN at 500 eV (PAW, Γ point, dipole correction) then relaxed it for up to 12 steps, towards 0.12 eV/Å. Atoms tagged 0 stayed where the potentials put them, and those tagged 2 moved as one body. The undoped stacks' and crystalline oxides' values were calculated beforehand in the DFT code, with the same PAW files. A threshold shift is the vacuum step of a blank, which is the same stack with a layer of HfO₂, less this stack's.", "check_against_measurements": "This method missed its check: for six elements, differences between mean shifts were 0.32 V off, where 0.25 was allowed and predicting no change gives 0.44. That supports a large change's direction, and not its size. The other quantities are unchecked. Measured with Sc alone, in other stacks: −0.05 V for a whole film of its oxide, with fixed charge taken out (Adachi et al., ECS Transactions 11(4), 157, 2007). Measured with Y alone, in other stacks: −0.14 V for 0.1 nm of its oxide, and −0.22 V for 0.7 nm (Zheng et al., IEEE Transactions on Electron Devices, 2022).", "limits": "There is no silicon channel, gate metal or fixed charge, and the layer was put at the interface by hand. The potentials have no explicit long-range electrostatics. PET-MAD's energies favour large dipoles more than r²SCAN's do, so it probably exaggerates differences between layers. The slab's free faces can set its gap. The melt's height is fixed by an assumed volume for each oxide, which the added thickness mostly repeats.", "note": "This is one small glass. Its step scatters from glass to glass by 0.6 to 1.2 V, depending on the layer, so only the mean of many is a prediction. A state's shares are as the DFT code divides it among the atoms, and another division would give other shares.", "zero_of_the_shifts": "The blank only adds HfO₂ to HfO₂, which should shift nothing, yet its vacuum step lies 0.26 ± 0.05 V from that of the stack with no layer, for an unknown cause. So the zero of these shifts is unsure by about that much, and those from the blank were mostly more negative than the measured ones. This layer's mean shift is negative from the blank and positive from the stack with no layer, so the calculation doesn't show which way it moves a threshold.", "threshold_shift_of_all_cells_V": {"mean": -0.136, "standard_error": 0.066, "cells": 128, "mean_from_the_stack_with_no_layer": 0.129}, "r2SCAN": {"vacuum_step_hafnia_less_silica_eV": -1.98, "slab_gap_eV": 3.997, "highest_filled_state_shares": {"O": 0.96, "Si": 0.03, "Hf": 0.0, "Sc": 0.01, "Y": 0.0}, "lowest_empty_state_shares": {"O": 0.38, "Si": 0.0, "Hf": 0.61, "Sc": 0.0, "Y": 0.0}, "threshold_shift_V": 1.212, "largest_force_left_eV_per_angstrom": 0.06, "dopants": {"Sc": {"effective_coordination_number": 4.84, "oxygen_bond_angstrom": 2.068, "share_of_its_oxygens_on_Si": 0.37, "share_of_its_oxygens_on_Hf": 0.74}, "Y": {"effective_coordination_number": 5.72, "oxygen_bond_angstrom": 2.287, "share_of_its_oxygens_on_Si": 0.36, "share_of_its_oxygens_on_Hf": 0.91}}, "Si_O_Si_bridges": 42, "oxygens_on_one_Si": 13, "O_O_bonds": 0}, "structure_from_the_learned_potentials": {"cell_angstrom": [10.5, 10.5, 29.0], "elements": "O Si Si O O Si Si O O Si O O O O O O Si Si O O O O O Si O O O O O Si O O Si Si Si O O O O O Si O Si O O Si O Si O O O O O O Si Si Si O Si O Si O O O O O Si Si Si O O O O O Hf O O O O O Hf O Hf O Hf O O O O Hf O O O O O Hf O Hf Hf O Hf O O Hf Hf O O O O Hf O O Hf O O Hf Hf O Hf Hf O Hf Hf O O O Hf O O O O Hf O Hf O O Hf Hf O O O O O O O O Sc Y Sc O O Y Sc Sc Sc O O O O O O Sc O O", "tags": "10001001011011011111001100001111101001110010110010011001110010110010011122221221212122121122222112222121121211221221121211111121211221122211111111111111111111111111", "positions_angstrom": [[1.138, 3.335, 11.253], [0.858, 0.258, 6.643], [0.683, 7.931, 6.295], [0.767, 7.976, 7.925], [5.107, 3.635, 12.013], [5.648, 7.048, 6.55], [1.409, 3.101, 6.708], [5.376, 2.293, 14.266], [6.904, 7.275, 5.497], [0.815, 4.12, 12.66], [1.806, 10.421, 11.869], [8.52, 2.298, 8.171], [0.549, 6.362, 17.941], [4.737, 1.158, 10.669], [2.857, 6.079, 8.015], [3.208, 1.923, 12.589], [10.196, 7.002, 12.649], [4.119, 2.496, 11.355], [9.766, 0.213, 12.557], [1.984, 8.133, 9.833], [10.346, 3.455, 6.45], [1.143, 9.414, 5.761], [9.856, 3.506, 13.08], [0.323, 9.763, 11.786], [4.306, 6.373, 5.894], [8.108, 4.556, 6.949], [7.948, 8.412, 7.582], [8.141, 2.042, 5.697], [6.28, 10.005, 12.015], [7.799, 2.667, 9.556], [9.077, 7.371, 11.526], [0.521, 8.397, 12.691], [5.678, 1.115, 15.276], [8.178, 8.204, 5.961], [6.092, 0.255, 10.632], [1.36, 10.481, 8.166], [1.685, 6.778, 5.767], [3.36, 3.29, 10.16], [6.168, 9.568, 9.511], [9.586, 6.759, 14.168], [8.206, 0.493, 6.251], [6.148, 6.028, 7.698], [5.994, 3.647, 13.622], [6.993, 0.261, 7.346], [0.609, 5.72, 12.33], [2.641, 0.516, 13.122], [1.627, 2.932, 8.295], [8.802, 3.104, 6.774], [10.405, 9.613, 10.212], [5.395, 8.51, 7.279], [6.852, 3.969, 9.2], [8.884, 3.147, 10.654], [3.612, 6.259, 10.537], [9.749, 0.4, 6.765], [2.838, 5.842, 6.421], [1.83, 3.711, 9.79], [7.874, 6.416, 10.99], [6.406, 6.939, 11.358], [6.639, 9.308, 8.014], [1.596, 1.596, 6.075], [8.543, 3.618, 12.155], [2.412, 4.269, 6.135], [4.302, 1.126, 16.168], [7.192, 1.342, 10.177], [9.667, 7.594, 5.772], [8.064, 9.692, 5.256], [2.424, 6.549, 9.522], [0.899, 9.18, 9.016], [7.376, 5.182, 8.266], [8.164, 6.076, 9.409], [8.081, 5.176, 12.066], [1.367, 5.276, 9.701], [4.637, 6.54, 21.932], [4.307, 8.29, 23.743], [3.158, 10.04, 23.317], [7.116, 4.79, 23.697], [8.854, 2.85, 18.327], [9.56, 8.293, 23.741], [7.158, 10.044, 21.738], [6.216, 3.337, 17.984], [0.495, 1.29, 22.211], [6.581, 9.603, 17.863], [5.751, 4.79, 22.219], [8.436, 8.019, 19.612], [3.161, 3.04, 23.315], [1.864, 4.796, 23.693], [3.844, 4.878, 16.418], [7.164, 6.534, 21.736], [9.308, 10.481, 18.983], [7.603, 9.779, 19.631], [4.634, 3.04, 21.924], [4.633, 10.043, 21.933], [9.886, 6.544, 21.928], [1.862, 1.29, 23.683], [9.559, 4.796, 23.744], [0.674, 10.041, 19.14], [1.122, 9.504, 17.244], [8.414, 6.541, 23.321], [5.75, 1.293, 22.222], [9.557, 1.286, 23.739], [8.413, 3.042, 23.326], [9.183, 4.821, 16.403], [1.909, 3.044, 21.731], [5.2, 1.296, 18.09], [4.118, 6.524, 15.115], [7.165, 3.041, 21.739], [3.925, 10.219, 18.262], [9.885, 3.044, 21.935], [1.069, 1.362, 19.93], [2.069, 3.139, 19.522], [9.879, 10.041, 21.922], [7.118, 8.29, 23.689], [9.997, 4.582, 18.222], [1.909, 10.038, 21.73], [1.914, 6.54, 21.731], [7.356, 3.25, 19.614], [7.14, 6.568, 19.641], [4.304, 1.295, 23.743], [4.797, 8.364, 18.304], [3.161, 6.54, 23.318], [3.092, 4.96, 19.483], [7.975, 6.047, 15.14], [1.736, 6.531, 19.607], [5.802, 6.508, 18.091], [0.62, 4.674, 20.069], [9.304, 2.001, 15.399], [0.5, 4.795, 22.216], [2.062, 6.534, 15.389], [1.866, 8.292, 23.688], [8.451, 5.058, 19.492], [0.701, 8.296, 20.102], [8.413, 10.04, 23.319], [7.115, 1.295, 23.698], [10.055, 0.554, 14.48], [5.885, 8.332, 20.099], [4.306, 4.786, 23.738], [0.499, 8.294, 22.213], [5.747, 8.292, 22.219], [4.289, 8.206, 16.272], [6.706, 1.414, 16.505], [5.962, 4.759, 20.128], [6.417, 1.268, 19.819], [4.168, 7.344, 13.297], [3.825, 2.57, 18.746], [6.235, 10.176, 14.793], [3.747, 10.051, 13.811], [4.812, 5.913, 11.944], [0.12, 7.673, 16.205], [1.954, 4.537, 15.863], [5.117, 5.065, 13.89], [7.078, 4.213, 14.962], [2.965, 9.977, 16.063], [4.697, 4.692, 18.307], [7.459, 9.004, 16.042], [8.014, 3.004, 16.391], [1.227, 3.58, 17.674], [7.308, 2.909, 12.857], [1.595, 0.614, 14.451], [6.586, 7.501, 14.778], [9.34, 9.496, 15.435], [3.147, 7.631, 18.93], [5.481, 8.905, 13.353], [8.444, 7.318, 16.629], [1.728, 3.971, 13.984]]}, "structure_after_r2SCAN": {"cell_angstrom": [10.5, 10.5, 29.0], "elements": "O Si Si O O Si Si O O Si O O O O O O Si Si O O O O O Si O O O O O Si O O Si Si Si O O O O O Si O Si O O Si O Si O O O O O O Si Si Si O Si O Si O O O O O Si Si Si O O O O O Hf O O O O O Hf O Hf O Hf O O O O Hf O O O O O Hf O Hf Hf O Hf O O Hf Hf O O O O Hf O O Hf O O Hf Hf O Hf Hf O Hf Hf O O O Hf O O O O Hf O Hf O O Hf Hf O O O O O O O O Sc Y Sc O O Y Sc Sc Sc O O O O O O Sc O O", "tags": "10001001011011011111001100001111101001110010110010011001110010110010011122221221212122121122222112222121121211221221121211111121211221122211111111111111111111111111", "positions_angstrom": [[1.147, 3.343, 11.249], [0.858, 0.258, 6.643], [0.683, 7.931, 6.295], [0.767, 7.976, 7.925], [5.211, 3.512, 11.855], [5.648, 7.048, 6.55], [1.409, 3.101, 6.708], [5.461, 2.091, 14.063], [6.904, 7.275, 5.497], [0.869, 4.209, 12.614], [1.832, 10.434, 11.676], [8.52, 2.298, 8.171], [0.778, 5.931, 17.55], [4.744, 1.123, 10.492], [2.857, 6.079, 8.015], [3.269, 1.857, 12.487], [10.338, 7.017, 12.583], [4.146, 2.433, 11.236], [9.815, 0.256, 12.5], [1.972, 8.123, 9.844], [10.346, 3.455, 6.45], [1.143, 9.414, 5.761], [9.832, 3.818, 13.029], [0.342, 9.803, 11.701], [4.306, 6.373, 5.894], [8.108, 4.556, 6.949], [7.948, 8.412, 7.582], [8.141, 2.042, 5.697], [6.352, 10.109, 11.977], [7.83, 2.696, 9.551], [9.16, 7.298, 11.502], [0.552, 8.467, 12.656], [5.758, 0.859, 15.009], [8.178, 8.204, 5.961], [6.137, 0.287, 10.576], [1.36, 10.481, 8.166], [1.685, 6.778, 5.767], [3.362, 3.301, 10.118], [6.216, 9.555, 9.516], [9.744, 6.664, 14.071], [8.206, 0.493, 6.251], [6.148, 6.028, 7.698], [6.031, 3.492, 13.477], [6.993, 0.261, 7.346], [0.837, 5.813, 12.228], [2.726, 0.408, 12.949], [1.627, 2.932, 8.295], [8.802, 3.104, 6.774], [10.348, 9.589, 10.165], [5.395, 8.51, 7.279], [6.852, 3.969, 9.2], [8.946, 3.256, 10.587], [3.648, 6.226, 10.484], [9.749, 0.4, 6.765], [2.838, 5.842, 6.421], [1.826, 3.713, 9.774], [7.855, 6.493, 10.984], [6.429, 7.137, 11.375], [6.639, 9.308, 8.014], [1.596, 1.596, 6.075], [8.545, 3.696, 12.079], [2.412, 4.269, 6.135], [4.399, 0.829, 15.927], [7.248, 1.374, 10.182], [9.667, 7.594, 5.772], [8.064, 9.692, 5.256], [2.423, 6.544, 9.515], [0.899, 9.18, 9.016], [7.376, 5.182, 8.266], [8.119, 6.107, 9.417], [7.857, 5.195, 12.025], [1.361, 5.274, 9.675], [4.777, 6.273, 21.652], [4.446, 8.022, 23.463], [3.298, 9.772, 23.038], [7.255, 4.523, 23.417], [8.924, 2.542, 18.08], [9.7, 8.025, 23.461], [7.298, 9.776, 21.458], [6.312, 3.081, 17.706], [0.634, 1.023, 21.931], [6.662, 9.407, 17.638], [5.891, 4.522, 21.939], [8.553, 7.764, 19.342], [3.301, 2.772, 23.035], [2.003, 4.528, 23.414], [3.819, 4.768, 16.265], [7.304, 6.267, 21.456], [9.46, 10.209, 18.736], [7.741, 9.53, 19.362], [4.774, 2.773, 21.644], [4.772, 9.775, 21.653], [10.025, 6.276, 21.648], [2.002, 1.023, 23.404], [9.699, 4.528, 23.464], [0.832, 9.8, 18.909], [1.23, 9.322, 17.007], [8.554, 6.273, 23.041], [5.889, 1.025, 21.942], [9.697, 1.018, 23.459], [8.552, 2.774, 23.046], [9.238, 4.578, 16.22], [2.049, 2.777, 21.451], [5.301, 0.996, 17.819], [4.164, 6.362, 14.916], [7.304, 2.773, 21.459], [4.005, 9.948, 18.049], [10.025, 2.777, 21.655], [1.172, 1.116, 19.703], [2.209, 2.863, 19.26], [10.018, 9.773, 21.642], [7.258, 8.022, 23.409], [10.08, 4.227, 17.998], [2.049, 9.77, 21.45], [2.053, 6.272, 21.451], [7.428, 2.977, 19.343], [7.273, 6.304, 19.353], [4.443, 1.027, 23.463], [4.908, 8.113, 18.062], [3.301, 6.272, 23.039], [3.205, 4.681, 19.26], [8.093, 5.843, 14.927], [1.848, 6.242, 19.308], [5.92, 6.251, 17.827], [0.724, 4.416, 19.804], [9.424, 1.9, 15.171], [0.64, 4.527, 21.936], [2.155, 6.603, 15.233], [2.005, 8.025, 23.408], [8.556, 4.771, 19.244], [0.832, 8.006, 19.795], [8.552, 9.772, 23.04], [7.255, 1.027, 23.418], [10.171, 0.375, 14.421], [6.008, 8.055, 19.836], [4.445, 4.518, 23.458], [0.638, 8.026, 21.933], [5.887, 8.024, 21.939], [4.542, 8.017, 16.027], [6.806, 1.155, 16.228], [6.068, 4.505, 19.856], [6.52, 1.008, 19.569], [4.233, 7.18, 13.117], [3.947, 2.295, 18.491], [6.281, 9.906, 14.558], [3.82, 9.87, 13.528], [4.911, 5.783, 11.805], [0.161, 7.534, 16.066], [1.903, 4.58, 15.846], [5.104, 4.878, 13.741], [7.061, 4.075, 14.832], [3.073, 9.672, 15.77], [4.797, 4.454, 18.054], [7.489, 8.764, 15.796], [8.035, 2.801, 16.154], [1.313, 3.239, 17.455], [7.4, 2.83, 12.746], [1.706, 0.449, 14.297], [6.76, 7.284, 14.47], [9.366, 9.322, 15.313], [3.24, 7.304, 18.542], [5.635, 8.671, 13.029], [8.484, 7.08, 16.454], [1.74, 4.003, 13.951]]}, "run_times": ["melt and quench of 2 cells with the learned potential PET-MAD, 64 runs (164 atoms): 3,015 to 5,520 s each on 4 vCPUs (AMD EPYC, Intel Xeon).", "r²SCAN relaxation, 128 runs (164 atoms): 101 to 997 s each on 16 vCPUs (AMD EPYC, Intel Xeon).", "HSE06 single point, 4 runs (164 atoms): 421 to 898 s each on 16 vCPUs (AMD EPYC, Intel Xeon)."]}